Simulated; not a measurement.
{"formula": "La3SiN4F", "space_group": "Pnma", "property": "electronic permittivity and Born charges", "method": {"name": "HSE06 perturbation theory, with the ions held, on the structure from r²SCAN", "program": "dft", "known_error": "In our tests of HSE06 on 19 crystals without moments, the electronic permittivity was typically 2% from the measured one, and at worst 35% too low."}, "notes": ["Those differ slightly, which adds to the error of any difference between the runs, and can by itself fail a check.", "The indices and the reflectance, at normal incidence, hold well below the gap and above the vibrations, and the polarisability is by Clausius and Mossotti's relation. A single permittivity is a mean over directions, and the single index and the reflectance follow from the mean electronic permittivity. The principal indices are listed lowest first, and the birefringence is their spread.", "Tensors have x along a and y in the plane of a and b, and a Born tensor is that of the atom at its site's listed position, with a row for each direction of the field. An element's sites are numbered in the structure's order.", "The structure's stability wasn't tested in HSE06.", "The remaining notes are on the crystal's structure and ground state.", "The gap in r²SCAN is typically 20 to 30% too narrow, by our tests."], "caution": "Some of these results are doubtful; see the notes after them.", "structure": {"cell": {"a": 9.936, "b": 7.739, "c": 6.9}, "sites": [["La", "4c", 0.0335, 0.25, 0.0861], ["La", "8d", 0.1624, 0.0253, 0.5995], ["Si", "4c", 0.3935, 0.25, 0.809], ["N", "4c", 0.2232, 0.25, 0.8731], ["N", "4c", 0.4925, 0.25, 0.0199], ["N", "8d", 0.0777, 0.5568, 0.1906], ["F", "4c", 0.2736, 0.25, 0.3378]], "relaxed_in": "r²SCAN", "starting_structure": "a calculated one from the Materials Project"}, "values": {"electronic_permittivity": 5.96, "refractive_index": 2.44, "principal_refractive_indices": [2.387, 2.466, 2.472], "birefringence": 0.085, "reflectance_below_the_gap": 0.176, "electronic_polarisability_Å3_per_formula_unit": 19.7, "electronic_permittivity_tensor": [[6.11, 0, 0], [0, 6.08, 0], [0, 0, 5.7]], "born_charges_e": [{"site": "La1", "mean": 4.13, "tensor": [[3.42, 0, -0.1], [0, 4.63, 0], [-0.28, 0, 4.35]]}, {"site": "La2", "mean": 3.96, "tensor": [[4.4, -0.07, 0.41], [-0.02, 3.91, 0.73], [0.37, 0.75, 3.56]]}, {"site": "Si", "mean": 2.79, "tensor": [[2.85, 0, 0.07], [0, 3.15, 0], [0.04, 0, 2.35]]}, {"site": "N1", "mean": -3.34, "tensor": [[-3.8, 0, 0.13], [0, -3.04, 0], [0.35, 0, -3.19]]}, {"site": "N2", "mean": -3.32, "tensor": [[-3.17, 0, -0.18], [0, -3.63, 0], [-0.17, 0, -3.15]]}, {"site": "N3", "mean": -3.24, "tensor": [[-3.15, -0.01, 0.04], [-0.15, -3.66, -0.37], [0.01, -0.56, -2.89]]}, {"site": "F", "mean": -1.7, "tensor": [[-1.8, 0, 0.24], [0, -1.61, 0], [-0.07, 0, -1.7]]}]}, "ground_state": {"method": "r²SCAN", "program": "dft", "energy_above_hull_meV_per_atom": 0, "magnetic_order": "none"}, "notes_on_the_results": {"notes": ["The field's k-mesh was a little too coarse. So HSE06's response is corrected by two thirds of the change that r²SCAN shows from that mesh to a converged one, since HSE06's electronic permittivity changed by about that share in our tests. Uncorrected, the mean electronic permittivity is 5.86."]}, "run_times": {"this_property": ["HSE06 single point (36 atoms, 8 k-points): 45 s on 16 vCPUs (AMD EPYC).", "HSE06 DFPT permittivity and Born charges with their ground state (36 atoms, 8 k-points): 26 min on 32 vCPUs (Intel Xeon).", "r²SCAN DFPT permittivity and Born charges with their ground state (36 atoms, 8 k-points): 2.4 min on 16 vCPUs (AMD EPYC).", "r²SCAN DFPT permittivity and Born charges with their ground state (36 atoms, 36 k-points, further k-points of its own for the field's response): 46 s on 16 vCPUs (AMD EPYC).", "Together these used 15 vCPU-hours."]}}